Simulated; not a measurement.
{"material": "amorphous SiO₂/largely crystalline HfO₂ with an oxide layer of 50% Ce and 50% Gd", "family": "dipole layers between amorphous silica and largely crystalline hafnia", "design": {"dopant": "Ce", "codopant": "Gd", "share": 50}, "added_cations_1e14_per_cm2": {"Ce": 3.63, "Gd": 3.63}, "method": "Learned potentials made this structure. NEP89 quenched the two films, and PET-MAD relaxed them, and then, with every mass set to 25 u, melted the middle of the stack at 5000 K, held it at 3200 K for 4.5 ps, cooled it to 1400 K in 9 ps and then to 100 K, and relaxed it. r²SCAN in VASP at 420 eV (PAW, Γ point, dipole correction) then relaxed it for up to 12 steps, towards 0.12 eV/Å. Atoms tagged 0 stayed where the potentials put them, and those tagged 2 moved as one body. A threshold shift is the vacuum step of a blank, which is the same stack with a layer of HfO₂, less this stack's. The learned potential is poor for open 4f shells, so it melted Y in place of Gd, and only the DFT relaxation tells the two apart. There Gd is trivalent, with its 4f electrons held in the core, so their levels are left out of the gap. Our DFT code has no PAW file of Eu, Gd or Yb with 4f in the core, so VASP calculated these cells. The undoped ones are our DFT code's.", "check_against_measurements": "This method missed its check: for six elements, differences between mean shifts were 0.32 V off, where 0.25 was allowed and predicting no change gives 0.44. That supports a large change's direction, and not its size. The other quantities are unchecked. No measured shift was compared for Ce. Measured with Gd alone, in other stacks: about −0.35 V from a cap of unknown dose, though +0.11 V without the gate's silicon overlayer (Caraveo-Frescas et al., Applied Physics Letters, 2012).", "limits": "There is no silicon channel, gate metal or fixed charge, and the layer was put at the interface by hand. The potentials have no explicit long-range electrostatics. PET-MAD's energies favour large dipoles more than r²SCAN's do, so it probably exaggerates differences between layers. The slab's free faces can set its gap. The melt's height is fixed by an assumed volume for each oxide, which the added thickness mostly repeats.", "note": "This is one small glass. Its step scatters from glass to glass by 0.6 to 1.2 V, depending on the layer, so only the mean of many is a prediction. A state's shares are of its weight inside VASP's PAW spheres, and another division would give other shares.", "zero_of_the_shifts": "The blank only adds HfO₂ to HfO₂, which should shift nothing, yet its vacuum step lies 0.26 ± 0.05 V from that of the stack with no layer, for an unknown cause. So the zero of these shifts is unsure by about that much, and those from the blank were mostly more negative than the measured ones.", "threshold_shift_of_all_cells_V": {"mean": -0.372, "standard_error": 0.061, "cells": 125, "mean_from_the_stack_with_no_layer": -0.116}, "left_out_of_the_mean_because": "the gap was under 0.2 eV", "r2SCAN": {"vacuum_step_hafnia_less_silica_eV": 0.144, "slab_gap_eV": 0.076, "highest_filled_state_shares": {"Si": 0.0, "O": 0.91, "Hf": 0.09, "Ce": 0.0, "Gd": 0.0}, "lowest_empty_state_shares": {"Si": 0.0, "O": 0.01, "Hf": 0.0, "Ce": 0.99, "Gd": 0.0}, "threshold_shift_V": -2.286, "largest_force_left_eV_per_angstrom": 0.191, "dopants": {"Ce": {"effective_coordination_number": 5.17, "oxygen_bond_angstrom": 2.219, "share_of_its_oxygens_on_Si": 0.63, "share_of_its_oxygens_on_Hf": 0.37}, "Gd": {"effective_coordination_number": 5.07, "oxygen_bond_angstrom": 2.288, "share_of_its_oxygens_on_Si": 0.63, "share_of_its_oxygens_on_Hf": 0.42}}, "Si_O_Si_bridges": 36, "oxygens_on_one_Si": 24, "O_O_bonds": 0}, "structure_from_the_learned_potentials": {"cell_angstrom": [10.5, 10.5, 29.0], "elements": "Si Si O O O Si O Si Si O O Si O O Si O O O O O O Si O O Si Si Si Si O O O Si O O O O Si O Si O O O O O Si O O O Si O O Si O Si O O Si O O O Si O Si O O O O O Si O Si O Hf O Hf O O O O O O O O O Hf Hf Hf Hf O O O O O O O Hf Hf Hf O O O O O Hf Hf O O O O Hf O Hf O O O Hf O Hf Hf O Hf O O Hf O O O O Hf Hf Hf O Hf O O O O O Hf O Hf O O O Ce Gd O O O O O O Ce O O O O Gd O Gd O Ce O Ce O Gd", "tags": "1101001110111000010010110100001001100010000000110111110001011111001110111111111111212121212221121122212222212222121221221212122121211121211112221111111111111111111111", "positions_angstrom": [[0.451, 0.737, 14.094], [5.726, 7.493, 9.441], [6.332, 1.3, 5.09], [1.9, 0.821, 9.801], [5.314, 8.679, 8.298], [4.929, 1.329, 5.944], [0.207, 1.25, 15.649], [7.643, 3.926, 10.45], [9.592, 6.759, 13.464], [9.841, 3.925, 6.818], [3.059, 3.859, 12.704], [2.49, 2.379, 12.478], [6.386, 4.792, 10.948], [1.359, 10.039, 5.337], [8.41, 9.022, 7.284], [3.289, 8.158, 5.517], [5.456, 6.79, 6.314], [8.23, 6.95, 12.567], [3.045, 9.826, 7.53], [9.927, 9.384, 6.856], [4.456, 6.571, 9.905], [8.284, 3.799, 7.279], [9.836, 1.112, 10.238], [9.524, 7.542, 14.83], [10.483, 0.13, 5.982], [5.207, 8.259, 14.419], [7.74, 1.018, 5.865], [6.879, 6.454, 7.008], [4.402, 2.863, 6.024], [0.426, 1.409, 6.852], [0.382, 7.071, 12.52], [3.821, 6.833, 6.296], [3.861, 0.31, 5.254], [6.164, 3.743, 13.607], [1.205, 2.73, 11.428], [8.003, 7.577, 6.68], [0.567, 2.962, 7.244], [3.082, 6.84, 7.775], [0.72, 1.89, 10.06], [7.867, 2.301, 6.851], [8.279, 9.181, 8.876], [9.19, 0.723, 5.111], [6.716, 6.516, 8.627], [3.444, 5.372, 5.67], [4.472, 10.071, 8.303], [1.948, 3.514, 6.669], [2.431, 9.402, 11.575], [4.329, 10.4, 9.87], [2.856, 9.693, 5.9], [3.513, 1.372, 11.764], [2.471, 1.809, 16.786], [3.358, 5.779, 8.962], [6.365, 8.008, 10.853], [5.844, 2.838, 14.96], [8.104, 3.951, 8.871], [0.556, 2.949, 8.862], [3.469, 4.04, 6.62], [4.946, 6.644, 14.403], [7.447, 10.14, 6.646], [8.204, 9.571, 11.847], [1.056, 2.408, 16.486], [9.883, 5.154, 13.944], [10.082, 4.486, 15.479], [8.956, 4.201, 11.431], [3.98, 4.497, 8.125], [5.157, 0.792, 7.478], [2.115, 5.359, 9.841], [7.327, 2.34, 10.925], [3.01, 0.159, 10.795], [7.414, 4.981, 6.583], [7.34, 8.261, 12.167], [3.849, 9.065, 13.968], [7.475, 6.509, 19.784], [1.868, 7.196, 15.046], [7.512, 1.412, 19.787], [7.786, 2.582, 18.095], [9.252, 0.342, 20.045], [9.443, 5.547, 19.809], [7.693, 7.915, 18.358], [0.55, 7.869, 18.05], [2.26, 8.029, 20.257], [9.432, 2.87, 20.191], [2.357, 9.705, 23.901], [5.832, 7.926, 20.219], [2.354, 3.021, 22.376], [0.609, 6.704, 19.82], [5.854, 8.27, 22.381], [0.404, 8.438, 15.974], [4.105, 6.866, 21.895], [5.92, 2.813, 20.228], [9.356, 9.701, 23.906], [7.604, 9.388, 22.088], [2.354, 1.644, 23.848], [9.443, 8.075, 20.273], [2.34, 2.695, 20.217], [4.107, 0.355, 23.473], [2.178, 8.129, 13.15], [9.185, 4.077, 18.456], [2.355, 6.895, 23.851], [0.605, 9.388, 22.085], [0.608, 6.867, 21.894], [6.419, 8.623, 13.442], [0.605, 4.138, 22.083], [5.855, 3.021, 22.376], [7.606, 0.354, 23.474], [2.353, 4.453, 23.902], [7.603, 6.868, 21.895], [1.832, 1.538, 13.706], [4.104, 1.617, 21.892], [7.605, 5.604, 23.474], [0.607, 1.616, 21.89], [9.355, 3.02, 22.375], [9.668, 1.275, 13.297], [5.856, 4.449, 23.905], [5.824, 0.237, 19.98], [4.105, 5.605, 23.476], [7.606, 1.616, 21.891], [2.296, 9.335, 18.647], [0.606, 5.604, 23.473], [9.356, 6.891, 23.848], [0.68, 1.5, 19.807], [4.105, 4.139, 22.087], [2.423, 0.246, 20.064], [9.355, 8.27, 22.38], [2.223, 9.378, 16.518], [4.108, 9.391, 22.084], [9.355, 1.64, 23.844], [7.488, 5.112, 18.278], [2.356, 8.271, 22.378], [4.097, 1.468, 19.74], [0.606, 0.355, 23.472], [4.209, 5.31, 17.845], [3.926, 6.391, 19.727], [0.793, 9.651, 14.148], [5.854, 9.699, 23.91], [4.017, 10.392, 18.113], [9.356, 4.451, 23.903], [4.666, 2.331, 18.078], [5.706, 3.995, 18.241], [9.418, 9.637, 16.568], [9.308, 9.352, 18.654], [5.856, 1.639, 23.843], [7.606, 4.139, 22.086], [5.852, 6.89, 23.85], [7.927, 0.321, 10.196], [3.663, 6.729, 16.317], [5.942, 3.806, 16.214], [9.919, 5.239, 16.872], [0.586, 10.438, 18.468], [7.603, 0.042, 18.119], [1.061, 3.754, 15.547], [8.987, 3.291, 15.358], [5.861, 9.15, 18.42], [7.035, 1.679, 14.831], [5.693, 5.43, 19.931], [2.996, 6.513, 12.376], [0.182, 2.61, 17.86], [4.892, 5.24, 12.495], [4.476, 1.987, 14.78], [8.477, 1.226, 16.387], [3.829, 7.803, 18.251], [8.293, 2.978, 13.168], [5.293, 8.703, 15.997], [3.701, 0.351, 15.855], [2.141, 5.512, 19.653], [1.364, 5.174, 11.76]]}, "structure_after_r2SCAN": {"cell_angstrom": [10.5, 10.5, 29.0], "elements": "Si Si O O O Si O Si Si O O Si O O Si O O O O O O Si O O Si Si Si Si O O O Si O O O O Si O Si O O O O O Si O O O Si O O Si O Si O O Si O O O Si O Si O O O O O Si O Si O Hf O Hf O O O O O O O O O Hf Hf Hf Hf O O O O O O O Hf Hf Hf O O O O O Hf Hf O O O O Hf O Hf O O O Hf O Hf Hf O Hf O O Hf O O O O Hf Hf Hf O Hf O O O O O Hf O Hf O O O Ce Gd O O O O O O Ce O O O O Gd O Gd O Ce O Ce O Gd", "tags": "1101001110111000010010110100001001100010000000110111110001011111001110111111111111212121212221121122212222212222121221221212122121211121211112221111111111111111111111", "positions_angstrom": [[0.319, 0.856, 14.016], [5.706, 7.488, 9.427], [6.332, 1.3, 5.09], [1.97, 0.889, 9.731], [5.314, 8.679, 8.298], [4.929, 1.329, 5.944], [0.073, 1.378, 15.563], [7.688, 3.968, 10.445], [9.438, 6.88, 13.432], [9.841, 3.925, 6.818], [2.975, 3.944, 12.666], [2.469, 2.435, 12.47], [6.424, 4.806, 10.942], [1.359, 10.039, 5.337], [8.41, 9.022, 7.284], [3.289, 8.158, 5.517], [5.456, 6.79, 6.314], [8.033, 6.994, 12.583], [3.045, 9.826, 7.53], [9.927, 9.384, 6.856], [4.447, 6.542, 9.91], [8.284, 3.799, 7.279], [9.888, 1.066, 10.197], [9.355, 7.691, 14.778], [10.483, 0.13, 5.982], [5.018, 8.41, 14.351], [7.74, 1.018, 5.865], [6.879, 6.454, 7.008], [4.402, 2.863, 6.024], [0.426, 1.409, 6.852], [0.19, 7.194, 12.443], [3.821, 6.833, 6.296], [3.861, 0.31, 5.254], [6.01, 3.896, 13.556], [1.188, 2.733, 11.401], [8.003, 7.577, 6.68], [0.567, 2.962, 7.244], [3.082, 6.84, 7.775], [0.753, 1.893, 10.042], [7.867, 2.301, 6.851], [8.279, 9.181, 8.876], [9.19, 0.723, 5.111], [6.716, 6.516, 8.627], [3.444, 5.372, 5.67], [4.472, 10.071, 8.303], [1.948, 3.514, 6.669], [2.34, 9.472, 11.519], [4.339, 10.403, 9.873], [2.856, 9.693, 5.9], [3.504, 1.417, 11.77], [2.298, 1.952, 16.756], [3.331, 5.768, 8.96], [6.29, 8.057, 10.829], [5.658, 3.007, 14.913], [8.104, 3.951, 8.871], [0.556, 2.949, 8.862], [3.469, 4.04, 6.62], [4.791, 6.79, 14.295], [7.447, 10.14, 6.646], [8.146, 9.598, 11.866], [0.889, 2.542, 16.423], [9.744, 5.291, 13.904], [9.95, 4.642, 15.434], [9.013, 4.265, 11.398], [3.98, 4.497, 8.125], [5.157, 0.792, 7.478], [2.075, 5.357, 9.817], [7.392, 2.366, 10.928], [3.013, 0.205, 10.782], [7.414, 4.981, 6.583], [7.206, 8.331, 12.168], [3.639, 9.177, 13.918], [7.302, 6.672, 19.704], [1.66, 7.33, 14.976], [7.318, 1.565, 19.71], [7.598, 2.758, 18.038], [9.068, 0.521, 19.948], [9.274, 5.731, 19.71], [7.527, 8.071, 18.296], [0.394, 8.024, 17.959], [2.087, 8.203, 20.159], [9.27, 3.048, 20.098], [2.183, 9.885, 23.793], [5.644, 8.081, 20.121], [2.18, 3.201, 22.267], [0.441, 6.874, 19.744], [5.68, 8.45, 22.273], [0.23, 8.581, 15.932], [3.931, 7.047, 21.787], [5.746, 2.984, 20.128], [9.182, 9.881, 23.798], [7.43, 9.569, 21.98], [2.18, 1.825, 23.74], [9.294, 8.253, 20.181], [2.156, 2.853, 20.098], [3.933, 0.536, 23.364], [1.986, 8.221, 13.092], [9.007, 4.242, 18.401], [2.181, 7.075, 23.742], [0.431, 9.568, 21.977], [0.434, 7.048, 21.786], [6.226, 8.787, 13.358], [0.431, 4.318, 21.974], [5.681, 3.202, 22.267], [7.432, 0.534, 23.366], [2.178, 4.634, 23.794], [7.429, 7.049, 21.786], [1.744, 1.606, 13.67], [3.93, 1.798, 21.783], [7.431, 5.785, 23.366], [0.433, 1.797, 21.782], [9.181, 3.201, 22.267], [9.546, 1.439, 13.216], [5.682, 4.63, 23.796], [5.633, 0.406, 19.886], [3.93, 5.785, 23.368], [7.432, 1.797, 21.783], [2.114, 9.491, 18.564], [0.432, 5.784, 23.365], [9.181, 7.072, 23.74], [0.509, 1.656, 19.728], [3.931, 4.319, 21.979], [2.252, 0.407, 19.964], [9.181, 8.451, 22.271], [2.024, 9.549, 16.428], [3.934, 9.571, 21.976], [9.181, 1.821, 23.736], [7.321, 5.272, 18.205], [2.182, 8.451, 22.27], [3.91, 1.624, 19.646], [0.432, 0.536, 23.363], [4.049, 5.436, 17.813], [3.76, 6.562, 19.653], [0.611, 9.764, 14.046], [5.68, 9.879, 23.801], [3.825, 10.545, 18.031], [9.182, 4.632, 23.794], [4.532, 2.462, 17.981], [5.557, 4.137, 18.206], [9.256, 9.782, 16.502], [9.126, 9.516, 18.59], [5.682, 1.819, 23.734], [7.432, 4.319, 21.977], [5.678, 7.07, 23.742], [7.971, 0.341, 10.216], [3.502, 6.801, 16.24], [5.763, 3.988, 16.152], [9.789, 5.397, 16.82], [0.406, 10.59, 18.399], [7.427, 0.195, 18.058], [0.912, 3.881, 15.47], [8.837, 3.456, 15.307], [5.683, 9.3, 18.334], [6.87, 1.858, 14.774], [5.533, 5.597, 19.858], [2.791, 6.604, 12.334], [-0.05, 2.739, 17.748], [4.758, 5.385, 12.38], [4.298, 2.154, 14.705], [8.336, 1.38, 16.371], [3.641, 7.952, 18.144], [8.131, 3.119, 13.186], [5.142, 8.877, 15.91], [3.535, 0.497, 15.828], [1.975, 5.699, 19.562], [1.168, 5.215, 11.713]]}, "run_times": ["melt and quench of 2 cells with the learned potential PET-MAD, 64 runs (166 atoms): 2,301 to 6,951 s each on 4 vCPUs (AMD EPYC, Intel Xeon).", "r²SCAN relaxation in VASP, 128 runs (166 atoms): 1,410 to 22,341 s each on 16 vCPUs (AMD EPYC, Intel Xeon).", "HSE06 single point in VASP, 4 runs (166 atoms): 1,555 to 2,785 s each on 16 vCPUs (AMD EPYC, Intel Xeon)."]}